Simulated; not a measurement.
{"formula": "ZnIn2SnSb4", "space_group": "I-42m", "property": "dielectric response", "method": {"name": "r²SCAN perturbation theory for the field, and r²SCAN+rVV10 finite displacements for the vibrations, at 0 K", "program": "dft", "known_error": "In our tests against measurements, in r²SCAN, electronic permittivities were typically 5% off (81 crystals)."}, "notes": ["The remaining notes are on the crystal's structure and ground state.", "With spin–orbit coupling a gap in r²SCAN+rVV10 is usually too narrow, so it needn't be nearer the real one than the gap without."], "caution": "Some of these results are doubtful; see the notes after them.", "structure": {"cell": {"a": 6.397, "c": 12.845}, "sites": [["Zn", "2a", 0, 0, 0], ["In", "4d", 0, 0.5, 0.25], ["Sn", "2b", 0, 0, 0.5], ["Sb", "8i", 0.2374, 0.2374, 0.1201]], "relaxed_in": "r²SCAN+rVV10", "starting_structure": "a calculated one, made by putting other elements into a structure from the Materials Project or the Crystallography Open Database and relaxing it with the learned potential PET-OMat"}, "values": {"static_permittivity": null, "electronic_permittivity": null, "ionic_permittivity": null, "refractive_index": null, "principal_refractive_indices": null, "birefringence": null, "reflectance_below_the_gap": null, "electronic_polarisability_Å3_per_formula_unit": null, "static_permittivity_tensor": null, "electronic_permittivity_tensor": null, "born_charges_e": null, "infrared_active_frequencies_cm-1": null, "permittivity_that_each_adds": null, "other_optical_frequencies_cm-1": null, "highest_polar_longitudinal_frequency_cm-1": null}, "ground_state": {"method": "r²SCAN+rVV10", "program": "dft", "energy_above_hull_meV_per_atom": 5, "magnetic_order": "none"}, "notes_on_the_results": {"notes": ["The numbers that follow are only as calculated, and are too unsure to count as results. In r²SCAN+rVV10 the least direct gap is only 0.11 eV, which is too small for us to rely on the response to a field.", "Electronic permittivity ε∞, with the ions held: 16.98 in the plane of a and b and 17.01 along c, with a mean of 16.99. Well below the gap and above the vibrations, the mean gives a refractive index of 4.122, and the birefringence is 0.003, with the higher index for a field along c.", "Born charges in e, as means over directions: Zn +1.77, In +2.14, Sn +1.79, Sb −1.96 (principal values −2.22, −1.91 and −1.76).", "Static permittivity, with the ions free and the cell held: 18.7 in the plane of a and b and 18.6 along c, with a mean of 18.6. Of the 1.65 that the ions add to the mean permittivity, 0.80 comes from the vibration at 187 cm⁻¹ (kinetic energy 44% Sb, 31% Zn and 16% Sn) and 0.37 from that at 193 cm⁻¹ (47% Zn and 43% Sb). The lowest vibration that adds 0.1 or more is at 41 cm⁻¹ (48% Sb, 27% In, 13% Sn and 12% Zn), and adds 0.10. The polar vibrations' mean frequency, weighted by what each adds and taken over inverse squares, is 123 cm⁻¹.", "Optical vibrations at Γ, without the longitudinal shift, in cm⁻¹: 41* (×2), 56, 64* (×2), 64*, 130, 135, 143* (×2), 148, 161*, 176* (×2), 178*, 179* (×2), 186, 187* (×2), 193*. Those marked * are infrared-active. The lowest optical vibration's kinetic energy is 48% Sb, 27% In, 13% Sn and 12% Zn, and the highest one's 47% Zn and 43% Sb. With the field that a long polar wave brings, the highest frequency in any direction is 199 cm⁻¹, and that vibration's kinetic energy is 43% Sb, 39% Zn and 14% In.", "Spin–orbit coupling closes the gap in r²SCAN+rVV10, so these values, which leave it out, may be far off.", "The remaining notes are on the crystal's structure and ground state.", "In r²SCAN+rVV10, a gap as narrow as this crystal's is often half the real one, or less."]}, "run_times": {"this_property": ["r²SCAN+rVV10 finite-difference Γ-point phonons with their ground state (8 atoms, 147 k-points): 2.3 min on 16 vCPUs (AMD EPYC).", "r²SCAN DFPT permittivity and Born charges with their ground state (8 atoms, 147 k-points, 2,240-point k-mesh for the field's response in a reduced basis): 8.4 min on 16 vCPUs (AMD EPYC).", "Together these used 2.9 vCPU-hours."]}}